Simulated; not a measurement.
{"formula": "Nb2Pd6Pt", "space_group": "C2/m", "property": "optical response and colour of a metal", "method": {"name": "r²SCAN", "program": "our DFT code", "known_error": "In our tests on 21 metals, its reflectance near 633 nm missed the measured one by 4 percentage points in the median, but by 19 to 28 in copper, TiN and AuAl₂, and in an earlier test by 38 in VN."}, "notes": ["The spectrum is that of independent particles, without local fields or spin–orbit coupling. The free electrons' damping isn't calculated, but taken as 0.1 eV. The transitions between bands are smeared by 0.1 eV, and their lifetimes, which would smooth peaks and dips, are left out.", "A reflectance is a flat surface's at normal incidence, and the colour is that of its mirror reflection in daylight. They and ε are means over polarisations. The film is free-standing and has that mean ε, and the sunlight is AM1.5G. The sphere is far smaller than the wavelength, and a value for a range is a mean over photon energy. The dip is the lowest clear local minimum from 390 to 750 nm, and its place is only rough.", "The lowest plasmon is taken as the first energy at which ε₁ rises through zero with an ε₂ under 2, or under 5 if that zero is sharp. The strongest peak of energy loss can lie far higher. Over 8 eV ε₁ often grazes zero, so the plasmon can be many eV wide, and another zero could have counted. Its energy hasn't been tested against measurement."], "structure": {"cell": {"a": 11.924, "b": 3.888, "c": 6.313, "beta": 108.59}, "sites": [["Nb", "4i", 0.4403, 0, 0.677], ["Pd", "4i", 0.1047, 0, 0.6633], ["Pd", "4i", 0.2211, 0, 0.3375], ["Pd", "4i", 0.3351, 0, 0.9982], ["Pt", "2a", 0, 0, 0]], "relaxed_in": "r²SCAN", "starting_structure": "a calculated one from the Alexandria database"}, "values": {"unscreened_plasma_energy_of_free_electrons_eV": 3.21, "least_unscreened_plasma_energy_over_polarisations_eV": 2.81, "polarisation_of_plasmon_and_onset": "in the direction in which the crystal conducts best", "lowest_plasmon_eV": 9.45, "interband_onset_eV": null, "reflectance_percent": {"450 nm": 57, "550 nm": 58, "633 nm": 57, "650 nm": 58}, "permittivity_at_633_nm": {"ε1": 4.6, "ε2": 28}, "dip_in_reflectance": {"wavelength_nm": 440, "reflectance_percent": 57}, "interband_ε2": {"0.5 eV": 80, "0.75 eV": 63, "1 eV": 45, "1.25 eV": 40, "1.5 eV": 35, "2 eV": 28, "3 eV": 28, "5 eV": 7.5}, "colour_CIELAB": {"L*": 81, "a*": 0, "b*": 0, "C*": 0}, "sunlight_absorbed_by_an_opaque_piece_percent": 38, "daylight_through_a_10_nm_film_percent": 15, "width_of_hyperbolic_range_eV": 0.0, "absorption_of_a_small_sphere_in_water_um2_per_um3": {"400 to 700 nm": 9.1, "700 to 1350 nm": 3.7}, "mean_interband_ε2_from_800_to_2500_nm": 51}, "ground_state": {"method": "r²SCAN", "program": "our DFT code", "energy_above_hull_meV_per_atom": 56, "magnetic_order": "none"}, "repeats": [{"of": "a metal's optical spectrum", "report": ["Where the record gives no value, any figure that this repeat has for it isn't a value either.", "Optical spectrum by independent particles, in VASP with r²SCAN, on the structure that r²SCAN relaxed in our DFT code, without local fields or spin–orbit coupling. It takes from our DFT code what the highest bands add to ε₁. The free electrons' damping isn't calculated, but taken as 0.1 eV. VASP smears the transitions by 0.25 eV, against 0.1 in our DFT code, so more of the lowest ones' absorption can show at 0.5 eV.", "The free electrons' plasma energy is 3.24 eV (3.5 along b, 3.4 at 32° from c and 2.8 at 51° from a). The plasmon is given for light polarised in the direction in which the crystal conducts best. That polarisation's ε₁ first rises through zero at 0.98 eV, but with an ε₂ of 44 that is too damped to count as a plasmon. The lowest zero that is sharp, or has little loss, is the plasmon at 21.84 eV.", "The transitions between bands give a mean ε₂ of 90 at 0.5 eV, 47 at 1 eV, 29 at 2 eV, 27 at 3 eV and 7.5 at 5 eV. For light polarised in the direction in which the crystal conducts best, their ε₂ is already over 1 at 0.3 eV, the lowest energy that is looked at, so no onset is given. A clear window, in which it stays under 1 just above the plasmon, is looked for only where the plasmon lies under 5 eV.", "At 633 nm (1.96 eV) the mean ε is 3.8 + 29i, which carries no surface plasmon at this wavelength, so that the quality −ε₁/ε₂ counts as 0, and a flat surface reflects 58%, as a mean over polarisations. By axis, ε is −2.0 + 28i at 26° from c, 3.5 + 29i along b and 10 + 29i at 44° from a. With the polarisation, the reflectance runs from 56 to 60%, a contrast of 4 points.", "It reflects 58% at 450 nm, 58% at 550 nm and 58% at 650 nm, with a dip to 58% at 590 nm. In daylight that is a lightness L* of 81, with a* = 0 (red is positive and green negative) and b* = 0 (yellow is positive and blue negative), for a chroma of 0.", "An opaque piece absorbs 38% of sunlight (AM1.5G), and a free film 10 nm thick, with its ε averaged over directions, would pass 15% of daylight.", "A sphere of it in water, far smaller than the wavelength, has a cross-section for absorption, in μm² for each μm³, of 9.2 from 400 to 700 nm and 3.6 from 700 to 1350 nm, as means over photon energy. It has no strong, clear peak between 0.5 and 5 eV, but rises to 63 by 5 eV. The sphere's plasmon needs ε₁ near −3.5 and a small ε₂.", "From 800 to 2500 nm the transitions between bands give a mean ε₂ of 52. Within that range their ε₂ is 90 at 0.5 eV, 62 at 0.75 eV, 47 at 1 eV, 41 at 1.25 eV and 36 at 1.5 eV.", "From 0.3 eV, the lowest energy that is looked at, to 2.97 eV, ε₁ is negative for one polarisation and positive for another. But to count as hyperbolic it has to be larger in size than ε₂ in both, and no such range is 0.05 eV wide. Within that stretch it comes nearest at 0.62 eV, where ε is −16 + 78i along b and 14 + 66i at 50° from a.", "These values are from the mean of the spectra on several k-meshes, whose plasma energies are 3.2, 3.2 and 3.3 eV."]}], "notes_on_the_results": {"notes": ["The free electrons' plasma energy is 3.21 eV (3.4 at 33° from c, 3.4 along b and 2.8 at 51° from a). The plasmon is given for light polarised in the direction in which the crystal conducts best. That polarisation's ε₁ first rises through zero at 1.22 eV, but with an ε₂ of 44 that is too damped to count as a plasmon. The lowest zero that is sharp, or has little loss, is the plasmon at 9.45 eV.", "For light polarised in the direction in which the crystal conducts best, the ε₂ of the transitions between bands is already over 1 at 0.3 eV, the lowest energy that is looked at, so no onset is given. A clear window, in which it stays under 1 just above the plasmon, is looked for only where the plasmon lies under 5 eV.", "At 633 nm, by axis, ε is −1.2 + 26i at 32° from c, 3.6 + 30i along b and 11 + 28i at 50° from a. Depending on the polarisation, the reflectance runs from 55 to 59%, a contrast of 4 points.", "The absorption of a small sphere of it in water has no strong, clear peak between 0.5 and 5 eV, but rises to 63 μm² per μm³ by 5 eV. The sphere's plasmon needs ε₁ near −3.5 and a small ε₂.", "From 0.40 eV to 2.02 eV, ε₁ is negative for one polarisation and positive for another, and that is the widest of several such stretches. But to count as hyperbolic it has to be larger in size than ε₂ in both, and no such range is 0.05 eV wide. Within that stretch it comes nearest at 0.60 eV, where ε is −20 + 77i along b and 22 + 60i at 49° from a."]}, "run_times": {"this_property": ["Our DFT code, r²SCAN single point with independent-particle optics (9 atoms, 525 k-points, 166 bands, k·p interpolation between the k-points): 70 s on 16 vCPUs (Intel Xeon)."]}}